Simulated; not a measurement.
{"formula": "ZnGa2Se4", "space_group": "P-42m", "property": "point defect", "of": {"defect": "Li on Zn's site"}, "method": {"name": "r²SCAN supercell at one k-point, searched from several starting structures in PBEsol, corrected for its size, and set against HSE06's band edges", "program": "VASP 6.6.1, with our DFT code for the band edges and the permittivity, and pydefect 0.10.1 for the correction", "known_error": "Twenty-four acceptors' levels were 0.26 eV from measured ones on average, and mostly too deep, and localised holes were up to 0.8 eV too deep; formation energies were 0.5 eV off for Schottky and Frenkel pairs, nearly all in halides, and a like calculation of neutral oxygen vacancies was 0.8 eV off."}, "notes": ["Charges from +1 to −1 were calculated, in a supercell of 56 atoms whose images lie 11.3 Å apart. There, at one mean-value k-point, away from Γ, VASP relaxed eight defect structures with PBEsol, and then, with r²SCAN, the best at each charge that the defect held. A relaxation stops, often at its first step in the second functional, once it is predicted to gain under 4 meV more in the first or 8 meV in the second, and that gain is counted. One that runs out of steps may have up to 50 meV left. The size correction (after Kumagai and Oba) uses a static permittivity of 9.9 to 10.2 by axis.", "Only the nearest neighbours are listed, so longer bonds may be left out.", "The remaining notes are on the crystal's structure and ground state.", "The gap in r²SCAN is typically 20 to 30% too narrow, by our tests."], "caution": "The crystal's structure or ground state is in some doubt; see the notes after the results.", "structure": {"cell": {"a": 5.463, "c": 5.635}, "sites": [["Zn", "1a", 0, 0, 0], ["Ga", "2f", 0.5, 0, 0.5], ["Se", "4n", 0.2659, 0.2659, 0.2394]], "relaxed_in": "r²SCAN", "starting_structure": "a calculated one from the Alexandria database"}, "values": {"host_band_gap_eV": 2.17, "stable_charges": [0, -1], "further_charges_may_be_stable": true, "transition_levels": [{"charges": "0/-1", "above_valence_band_eV": 0.61, "below_conduction_band_eV": 1.56, "kind": "hole localised at the defect"}], "formation_energy_with_fermi_level_at_valence_band_top_eV": {"0": 0.78, "-1": 1.39}, "formation_energy_with_fermi_level_in_mid_gap_eV": 0.3, "growth_for_these_energies": {"favours_the_defect": "most", "chemical_potentials_from_elements_at_0_K_eV": {"Li": -2.47, "Zn": -1.82}, "in_equilibrium_with": ["elemental Se", "solid Ga₂Se₃ from the Materials Project", "solid LiGaSe₂ from the Materials Project"]}, "unpaired_electrons": {"0": 1, "-1": 0}, "capture_of_a_carrier": {"charge_before": 0, "captures": "electron", "zero_phonon_line_eV": 1.56, "relaxation_energy_eV": 0.55, "mean_phonon_energy_meV": 22, "huang_rhys_factor": 25.3, "classical_barrier_to_nonradiative_capture_eV": 0.46, "emission_peak_if_radiative_eV": 1.01, "emission_width_at_300_K_eV": 0.41}}, "ground_state": {"method": "r²SCAN", "program": "our DFT code", "energy_above_hull_meV_per_atom": 9, "magnetic_order": "none"}, "notes_on_the_results": {"notes": ["Aligned by the mean electrostatic potential, HSE06's valence-band top lies 0.29 eV below r²SCAN's, and its conduction-band bottom 0.22 eV above r²SCAN's, whose gap is 1.67 eV with the supercell's settings. Unless it is said below, a deep level stays put while those edges move, so its depth changes by that edge's shift.", "At the level (0/−1) the hole is localised on a pair of Se that were 4.13 Å apart. Its energy is taken from the orbital that it empties, in the distorted cell with that orbital filled, since r²SCAN would spread it out, and moves with the valence-band top from r²SCAN to HSE06. It isn't known whether the defect can turn positive, since no starting structure put a second hole into the first one's distortion.", "At a charge of −1, it has 4 Se at 2.50 Å, where Zn had 4 Se at 2.46 Å. At a charge of 0 the defect has the localised hole. It is shared by two Se, which close from 4.13 to 3.54 Å and hold 38% of its orbital each.", "At a charge of 0 the defect can capture an electron from the conduction-band bottom, which frees 1.56 eV. The atoms then move, by 4.9 amu^½ Å in mass-weighted distance, and give 0.55 eV to phonons, so the emission peaks at 1.01 eV. Of that relaxation, 0.09 eV is the correction for the cell's size, mostly for the ions' polarisation beyond it. The motion and its forces are only those within the cell. By the forces that set off that motion, the phonons' mean energy is 22 meV, and so the Huang–Rhys factor is 25. That makes the band 0.26 eV wide at half its height in the cold, and 0.41 eV at 300 K. The two states' parabolas cross 0.46 eV up, which is the classical barrier to capture without light. Any error in HSE06's gap passes into these energies. Stiff modes rule the phonons' mean energy, so the Huang–Rhys factor is a lower bound. In our tests in GaN, this method's emission peaks were 0.15 to 0.9 eV too low.", "With the Fermi level less than 0.79 eV below the conduction-band bottom its energy is below zero, so it would form until it had pushed the Fermi level back.", "The remaining notes are on the crystal's structure and ground state.", "The crystal lies 9 meV per atom above another structure of this formula, one from the Materials Project in space group I-4."]}, "run_times": {"this_property": ["Our DFT code, r²SCAN single point (7 atoms, 54 k-points): 7 s on 4 vCPUs (Intel Xeon).", "Our DFT code, HSE06 single point with band energies, 2 runs (7 atoms, 54 k-points, bands at 1 k-point): 20 to 42 s each on 16 vCPUs.", "Our DFT code, r²SCAN single point with band energies (7 atoms, 108 k-points, bands at 4 k-points): 8 s on 4 vCPUs (Intel Xeon).", "Our DFT code, r²SCAN DFPT Γ-point phonons, permittivity and Born charges with their ground state (7 atoms, 5×5×5 k-mesh, further k-points of its own for the field's response): 29 s on 16 vCPUs (AMD EPYC).", "pydefect, finite-size charge corrections, 13 runs: 2 to 3 s each on 4 vCPUs (AMD EPYC), summing to 27 s.", "Its runs, timed or not, include those on the perfect crystal, and any on an element, but not those behind its hull of competing phases."]}}